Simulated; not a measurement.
{"formula": "RbClO3", "space_group": "R3m", "property": "a first look at the phonon spectrum and its stability", "method": {"name": "harmonic phonons in a learned potential, starting from the crystal as relaxed in r²SCAN", "program": "the learned potential PET-OMAD", "settings": {"potential": "PET-OMAD"}, "run_in": "PET-OMAD", "by_quantity": ["standard entropy: PET-OMAD, harmonic, on a structure that the potential relaxed and DFT didn't, at 298 K", "heat capacity: PET-OMAD, harmonic, at constant volume, on a structure that the potential relaxed and DFT didn't, at 298 K", "highest phonon at Γ without LO–TO splitting: PET-OMAD, harmonic, on a structure that the potential relaxed and DFT didn't"], "in_general": "The potential, and not DFT, relaxes the crystal. Force constants come from moving each atom in a supercell. A potential has no electric fields or spins, so the LO–TO splitting is missing. In PET-MAD, 14 of 217 non-magnetic crystals known at room temperature have imaginary modes, and nine in ten of the stable ones' entropies lie within 8% of measured ones (CRC Handbook; Robie and Hemingway, 1995). The potential gives the forces, and no DFT is run. Our own scripts relax the crystal, and find the force constants and frequencies at the calculated wavevectors. phonopy interpolates, and the scripts sum over its modes."}, "notes": ["Dispersion: every mode's frequency in cm⁻¹ along three lines from Γ, in the reciprocal axes of the conventional cell, up to the wave that doubles the primitive cell. A point with * is interpolated."], "caution": "Some of these results are doubtful; see the notes after them.", "structure": {"cell": {"a": 6.077, "c": 8.113}, "sites": [["Rb", "3a", 0, 0, 0], ["Cl", "3a", 0, 0, 0.4665], ["O", "9b", 0.1314, 0.8686, 0.3961]], "relaxed_in": "r²SCAN", "starting_structure": "a measured one from the Crystallography Open Database"}, "values": {"has_no_imaginary_phonon_by_a_learned_potential": true, "lowest_optical_phonon_at_Γ_(negative_if_imaginary)_by_a_learned_potential_in_cm⁻¹": 69, "highest_phonon_at_Γ_without_the_LO_shift_by_a_learned_potential_in_cm⁻¹": 922, "lowest_phonon_among_the_waves_that_double_the_cell_(negative_if_imaginary)_by_a_learned_potential_in_cm⁻¹": 43, "most_imaginary_phonon_(negative_or_0_if_there_is_none)_by_a_learned_potential_in_cm⁻¹": 0, "top_of_the_phonon_spectrum_by_a_learned_potential_in_cm⁻¹": 982, "mean_phonon_frequency_by_a_learned_potential_in_cm⁻¹": 340, "ratio_of_the_lowest_phonon_gap's_upper_edge_to_its_lower_(1_if_there_is_no_gap)_by_a_learned_potential": 3.16, "zero-point_energy_by_a_learned_potential_in_meV_per_atom": 63.2, "vibrational_entropy_at_298_K_by_a_learned_potential_in_J/(K·mol_of_atoms)": 30.9, "harmonic_heat_capacity_at_298_K_by_a_learned_potential_in_J/(K·mol_of_atoms)": 19.0}, "notes_on_the_results": {"notes": ["Harmonic phonons in the learned potential PET-OMAD, which learned PBEsol, from moving each atom in a supercell at least 14 Å across. The potential itself relaxed the crystal, to 17.31 Å³ per atom, and every value here is for that structure, which DFT didn't relax. The potential has no electric fields, so a polar insulator's LO–TO splitting is missing, and the top of its spectrum may be too low.", "Stability: no mode is imaginary at the wavevectors that were calculated. Between them the interpolation dips to 9i cm⁻¹ in a few modes, which is probably its own error.", "At Γ the optical modes are at 69, 92 (×2), 113, 134 (×2), 452 (×2), 576, 909 and 922 (×2) cm⁻¹. The whole spectrum's top is 982 cm⁻¹.", "On the zone's boundary, where a wave doubles the cell, the lowest mode at each point is 43 cm⁻¹ at q = (0, 1/2, 1), 45 cm⁻¹ at q = (1/2, 0, 1/2) and 52 cm⁻¹ at q = (0, 0, 3/2). The softest has 80% of its kinetic energy on Rb and 13% on O. Rb moves furthest. Here q is in the reciprocal axes of the conventional cell.", "Branches, with each element's share of their kinetic energy: 9 from 0 to 143 cm⁻¹ (51% O, 33% Rb, 16% Cl); 2 from 452 to 461 cm⁻¹ (88% O, 12% Cl); 1 from 576 to 583 cm⁻¹ (69% O, 31% Cl); 3 from 905 to 982 cm⁻¹ (65% O, 35% Cl). The widest gap between them spans 322 cm⁻¹. The lowest gap runs from 143 to 452 cm⁻¹, and the frequency of its upper edge is 3.16 times that of its lower edge.", "The mean frequency is 340 cm⁻¹. By element it is 66 for Rb, 466 for Cl and 389 for O. At 298 K the root-mean-square displacement along one axis, averaged over all directions, is 0.191 Å for Rb, 0.167 Å for Cl and 0.211 Å for O. No displacement here counts as a value, and each may be far off, since they rest on the longest waves, which the interpolation makes too soft.", "The zero-point energy is 63.2 meV per atom, and the vibrational free energy, with it, is 9 meV per atom at 298 K, −113 at 600 K and −328 at 1000 K. At 298 K the entropy is 30.9 and the heat capacity at constant volume 19.0 J/(K·mol of atoms), which is 76% of 3R. These leave out anharmonicity, thermal expansion and any part of the electrons or spins.", "Along (ζ, 0, 0), ζ = 0: 0 (×3), 69, 92 (×2), 113, 134 (×2), 452 (×2), 576, 909, 922 (×2); ζ = 3/8*: 39, 46, 69, 73, 89, 103, 111, 134, 135, 454, 458, 576, 907, 925, 976; ζ = 3/4: 47, 61, 71, 80, 85, 99, 105, 127, 133, 456, 459, 578, 911, 934, 959; ζ = 9/8*: 46, 53, 69, 86, 89, 96, 112, 124, 133, 458, 458, 580, 911, 941, 946; ζ = 3/2: 43, 46, 69, 81, 83, 105, 105, 120, 143, 458, 460, 576, 908, 943, 952.", "Along (ζ, ζ, 0), ζ = 0: as above; ζ = 1/6*: 29, 39, 59, 69, 91, 104, 112, 134, 137, 454, 457, 577, 906, 924, 964; ζ = 1/4: 41, 49, 68, 79, 88, 102, 110, 131, 137, 454, 459, 576, 906, 927, 981; ζ = 1/3*: 45, 55, 71, 83, 88, 97, 108, 126, 138, 455, 460, 576, 907, 931, 978; ζ = 1/2: 43, 46, 69, 81, 83, 105, 105, 120, 143, 458, 460, 576, 908, 943, 952.", "Along (0, 0, ζ), ζ = 0: as above; ζ = 3/8*: 12 (×2), 35, 89, 90 (×2), 110, 130 (×2), 453 (×2), 580, 910, 926 (×2); ζ = 3/4*: 41 (×2), 59, 93 (×2), 100, 111, 125 (×2), 456 (×2), 583, 912, 936 (×2); ζ = 9/8*: 52 (×2), 66, 86 (×2), 90, 122, 127 (×2), 458 (×2), 580, 910, 946 (×2); ζ = 3/2: 52 (×2), 64, 79 (×2), 85, 124 (×2), 127, 459 (×2), 578, 908, 950 (×2)."], "on_the_method": {"caveats": ["Stability: no mode is imaginary at the wavevectors that were calculated. Between them the interpolation dips to 9i cm⁻¹ in a few modes, which is probably its own error."]}}, "run_times": {"this_calculation": ["The learned potential PET-OMAD, relaxation, and finite-displacement phonons in a supercell (160 atoms, 30 displacements): 20 s on 4 vCPUs (Intel Xeon).", "phonopy, phonon spectrum and thermal properties from given force constants (5 atoms): 2 s on 4 vCPUs (Intel Xeon).", "phonopy, phonon dispersion from given force constants (5 atoms): 1 s on 4 vCPUs (Intel Xeon).", "Together these used 92 vCPU-seconds."]}}